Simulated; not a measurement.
{"formula": "CoP", "space_group": "Pnma", "property": "surface energy and work function", "of": {"face": "(0 0 1)", "termination": "P, with Co at 0.67 Å beneath it as cut"}, "method": {"name": "r²SCAN on a slab", "program": "dft", "known_error": "In our r²SCAN tests, work functions were 0.2 eV too low on average and up to 0.7 (37 faces of 16 crystals), and five elements' mean surface energies within 21% of measurement; compounds' are untested."}, "notes": ["The surface stress is rough: in our test on one face of a metal, it went from 0.8 to 1.9 N/m with the mesh and the thickness.", "The moments are sizes, for each element's outermost atoms, however deep those lie. Each is within a sphere whose radius is about 0.4 of its atom's shortest bond, so a change in that bond at the face changes the value by that alone.", "The cut breaks 24.5 Co–P (2.19 to 2.32 Å) and 12.3 Co–Co (2.77 Å) bonds per nm², for the two new faces together.", "The slab is bare and stoichiometric. A learned potential (PET-OMat) chose its cut and starting positions, from which r²SCAN relaxed it. A reconstruction may have been missed, and no other thickness was tried."], "caution": "Some of these results are doubtful; see the notes after them.", "values": {"surface_energy_J_per_m2": 1.27, "work_function_eV": 5.12, "tensile_surface_stress_averaged_over_directions_N_per_m": 2.4, "outer_atoms_move_out_from_slab_middle_A": {"P": {"least": -0.07, "greatest": 0.04}}, "moment_within_spheres_of_topmost_atoms_μB": {"Co": 0.0}, "their_moment_within_spheres_in_the_crystal_μB": {"Co": 0.31}}, "structure": {"cell": {"a": 5.004, "b": 3.259, "c": 5.546}, "sites": [["Co", "4c", -0.0015, 0.25, 0.2014], ["P", "4c", 0.1923, 0.25, 0.581]], "relaxed_in": "r²SCAN", "starting_structure": "a measured one from the Crystallography Open Database", "slab": {"atoms": 32, "thickness_A": 11.1, "surface_cell": {"a": 5.0, "b": 6.52, "gamma": 90.0}}}, "ground_state": {"method": "r²SCAN", "program": "dft", "energy_above_hull_meV_per_atom": 0, "magnetic_order": "ferromagnetic"}, "notes_on_the_results": {"notes": ["Relaxing forms new P–P bonds of 2.38 Å, and doubles the face's cell.", "The slab loses the crystal's weak moments, of up to 0.31 μB, so its energy is counted from the crystal without them. A run can lose moments even where they would lower its energy, so a slab with moments may be lower.", "The crystal itself has a stress across the face that comes to 0.9 N/m, so the surface stress may be off by about as much.", "The remaining notes are on the crystal's structure and ground state.", "Learned potentials relaxed some other structures of this formula and put them higher, and DFT didn't calculate them, so one may still be lower.", "DFT often gives a metal weak moments that the real one lacks, so this one's may not be real."]}, "run_times": {"this_property": ["The learned potential PET-OMat, first guess at the structure, which DFT may not use (8 atoms): 12 s on 4 vCPUs (Intel Xeon).", "The learned potential PET-OMat, screening and relaxations of candidate slabs, 3 runs (at most 96 atoms): from 49 s (1 face) to 3.2 min (13 faces) on 16 vCPUs (AMD EPYC), summing to 5.2 min.", "r²SCAN relaxation in a fixed cell, 5 runs (spin-polarised, cell with vacuum): from 25 s (24 atoms, 60 k-points, 5 steps) to 5.5 min (32 atoms, 48 k-points, 7 steps) on 16 vCPUs, summing to 11 min.", "r²SCAN single point, 6 runs: from 17 s (16 atoms, 1,188 k-points, spin-polarised) to 51 s (8 atoms, 2,376 k-points, spin-polarised) on 16 vCPUs, summing to 3.4 min.", "r²SCAN single point (16 atoms, 1,188 k-points): 47 s on 4 vCPUs (Intel Xeon 6975P-C).", "Together these used 5.2 vCPU-hours.", "These runs were for 3 cuts of its faces together."]}}